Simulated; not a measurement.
{"material": "ZrO2 with Mg on 3.12% of the cation sites and compensating vacancies on 1.56% of the O sites, as a (111) film at +2% biaxial strain", "series": ["Fluorite oxides with 1 Mg on cation sites and 1 anion vacancy, in a cell of 32 formula units, as a (111) film at +2% strain: the host changes", "ZrO2 with 1 X on cation sites and 1 anion vacancy, in a cell of 32 formula units, as a (111) film at +2% strain: the element X changes", "ZrO2 with 1 Mg on cation sites and 1 anion vacancy, in a cell of 32 formula units, as a (111) film: the strain changes", "ZrO2 with n Mg on cation sites and n anion vacancies, in a cell of 32 formula units, as a (111) film at +2% strain: the number n changes"], "method": "Plane-wave PAW DFT in our DFT code, with static nuclei, in a neutral periodic cell of 32 formula units, Zr31MgO63. Structures were searched with the learned potential PET-MAD, which also proposed the steps, and relaxed on r²SCAN+rVV10's forces at the k-point (¼, ¼, ¼). Values in r²SCAN, PBEsol and LDA are each relaxed again in that functional, on its own lattice, and HSE06's are single points on the r²SCAN+rVV10 structures. Energies, gaps and charges are taken on four k-points that include Γ, after a search for lower electronic states, which also tries spin in the main method, and in the others if the gap is narrow. A gap is between the last filled and the first empty level there, a defect's included. The smooth cutoff is centred at 570 eV, or 510 eV in HSE06. The film is a bulk cell with no surfaces, whose plane is held at this strain from the same composition's stress-free polar phase (positive is tensile). It can stretch and shear out of that plane. The polar phase's long axis is a, its polar and spacer layers alternate along b, and its polar axis is c. Space groups are those of the pure oxides. The starting state was tested for a plateau by relaxing its atoms further, towards 0.001 eV/Å, and then its cell if they moved, and any fall of over 0.5 meV per formula unit was kept. The reversed states and any minimum on a route weren't tested so. The cations are in one fixed quasi-random arrangement. Coordinations are Hoppe's effective ones, with their weighted bond lengths. The dopants' and vacancies' sites aren't searched again in the reversed state, so it can differ in energy. Uniform reversal is a climbing elastic band on which the rows of anions along c are held in step, as is the ions' net shift along a and b. The atoms are otherwise free. A barrier is its top over the starting state. That top wasn't tested for a second unstable direction, so a lower way may lie beside it. The polarisation is half the charge that a reversal moves along c, by Berry phases. Those phases, and the images' and the reversed state's energies, are at (¼, ¼, ¼). The steepest slope is the field along c at which the band's own path would run downhill throughout. Nothing is relaxed in a field, so it only estimates the intrinsic coercive field. Real films switch by nuclei and moving walls, at lower fields. The free path holds no atoms, and its barrier depends on the cell's size. It was searched with PET-MAD, on which its way between the saddles rests. The other methods have only the saddle that is highest in the main one.", "known_errors": ["The checks against measurements give mean differences, for r²SCAN+rVV10 unless another method is named. Our marks were set beforehand. A value's is in brackets, and changes between compositions or stresses have to be within 50% of their size, with 80% going the right way.", "The polarisation by the tetragonal route, against spontaneous ones inferred from Y-doped HfO2 films: 12% off on 3 values (mark 20%). This met our marks.", "That polarisation, against √3 times the remanent one of (111) HfO2 films with Ce, Y or Zr: 2.1 times as large on 5 values (mark 20%); the changes are 46% off; 2 of 2 go the right way. This missed our marks. A remanent value counts only the part of a film that is polar and switches.", "The steepest slope of a uniform reversal's energy against its polarisation, on the route where it's least, against the coercive fields along c of (111) HfO2 films with Ce, Y or Zr: 7.7 times as large on 5 values (mark 50%). This missed our marks. Films switch by nuclei and moving walls.", "Barriers have no measured values. Other dopants weren't checked, nor the effects of vacancies or strain.", "VASP's r²SCAN+rVV10 differs by 4% on 22 barriers (of 74 meV per formula unit on average).", "In undoped crystals, on 24 barriers (of 106 meV per formula unit on average), the differences from the RPA are 5% for r²SCAN+rVV10, 7% for r²SCAN, 5% for PBEsol, 9% for LDA and 12% for HSE06.", "The free path is searched twice, the second time harder, and the lower sound one is kept. ", "Our DFT code warns that the Berry phases' mesh is coarse, but 2×2×4 k-points changed 15 polarisations by 0.3% at most.", "Another quasi-random arrangement of the dopants changed 48 uniform barriers by 11% on average, and 37 meV per formula unit at most."], "starting_state": {"r²SCAN+rVV10": {"a_b_c_A": [5.311, 5.103, 5.121], "angles_deg": [91.5, 91.4, 91.2], "volume_per_cation_site_A3": 34.66, "by_element": {"Mg": {"coordination": 5.3, "bond_A": 2.116, "bader_charge_e": 1.77}, "Zr": {"coordination": 6.5, "bond_A": 2.15, "bader_charge_e": 2.69}, "O": {"coordination": 3.3, "bond_A": 2.15, "bader_charge_e": -1.35}}, "mean_anion_shifts_from_fluorite_A": {"tetragonal_along_a": 0.357, "polar_along_c": 0.246, "antipolar_along_c": 0.244}, "mean_stress_in_the_plane_GPa": 6.2}, "gap_eV": {"r²SCAN+rVV10": 4.01, "HSE06": 5.15}}, "uniform_reversal": {"by the tetragonal structure": {"motion": "The threefold oxygens go back through their fluorite sites, and the same layers end polar.", "barrier_meV_per_formula_unit": {"r²SCAN+rVV10": 19.7, "r²SCAN": 19.9, "PBEsol": 20.0, "HSE06": 19.8}, "polarisation_uC_per_cm2": {"r²SCAN+rVV10": 43.1, "r²SCAN": 40.7, "PBEsol": 44.1, "LDA": 46.0}, "steepest_slope_as_a_field_there_and_back_MV_per_cm": {"r²SCAN+rVV10": [6.4, 3.7], "r²SCAN": [6.1, 3.2], "PBEsol": [6.4, 3.8], "LDA": [6.3, 5.3]}, "reversed_state's_energy_meV_per_formula_unit": {"r²SCAN+rVV10": 5.6, "r²SCAN": 5.6, "PBEsol": 4.5, "LDA": 4.7}, "r²SCAN+rVV10": {"band": "It began as a straight one by the undistorted tetragonal structure, since a band by way of the relaxed tetragonal minimum was higher.", "polarisation_normal_to_the_film_uC_per_cm2": 24.5, "anions'_mean_travel_against_the_cations_A": 0.483, "effective_charge_of_an_anion_over_that_travel_e": -1.96, "images": {"charge_switched_uC_per_cm2": [0.0, 6.0, 17.8, 22.6, 32.4, 41.2, 48.4, 57.2, 65.4, 73.0, 80.0, 86.2], "energy_meV_per_formula_unit": [0.0, 4.0, 12.2, 18.1, 19.6, 14.9, 9.0, 9.4, 13.9, 16.2, 13.9, 8.7, 5.6], "largest_force_left_eV_per_A": 0.04}}, "top": {"r²SCAN+rVV10": {"a_b_c_A": [5.27, 5.117, 5.113], "angles_deg": [91.4, 92.0, 91.6], "volume_per_cation_site_A3": 34.43, "by_element": {"Mg": {"coordination": 4.5, "bond_A": 2.071, "bader_charge_e": 1.77}, "Zr": {"coordination": 6.2, "bond_A": 2.139, "bader_charge_e": 2.69}, "O": {"coordination": 3.2, "bond_A": 2.139, "bader_charge_e": -1.35}}, "mean_anion_shifts_from_fluorite_A": {"tetragonal_along_a": 0.313, "polar_along_c": 0.112, "antipolar_along_c": 0.095}, "mean_stress_in_the_plane_GPa": 4.2}, "gap_eV": {"r²SCAN+rVV10": 4.33, "HSE06": 5.48}}}, "with the layers changing roles": {"motion": "The spacer layers turn polar as the polar ones turn into spacers. Halfway is the Pbcn structure, or the tetragonal one where the antipolar shift vanishes.", "barrier_meV_per_formula_unit": {"r²SCAN": 26.9, "PBEsol": 28.7, "HSE06": 27.0}, "polarisation_uC_per_cm2": {"r²SCAN+rVV10": 43.9, "r²SCAN": 41.1, "PBEsol": 44.6, "LDA": 46.8}, "steepest_slope_as_a_field_there_and_back_MV_per_cm": {"r²SCAN+rVV10": [6.3, 5.3], "r²SCAN": [6.7, 4.9], "PBEsol": [6.4, 5.3], "LDA": [7.9, 5.2]}, "reversed_state's_energy_meV_per_formula_unit": {"r²SCAN+rVV10": 13.5, "r²SCAN": 12.8, "PBEsol": 13.6, "LDA": 15.5}, "antipolar_shift_near_halfway_A": {"r²SCAN+rVV10": -0.01, "r²SCAN": -0.01, "PBEsol": -0.01, "LDA": 0.0}, "r²SCAN+rVV10": {"polarisation_normal_to_the_film_uC_per_cm2": 25.0, "anions'_mean_travel_against_the_cations_A": 0.491, "effective_charge_of_an_anion_over_that_travel_e": -1.96, "images": {"charge_switched_uC_per_cm2": [0.0, 6.2, 11.2, 17.2, 23.4, 29.6, 37.4, 43.9, 50.9, 58.6, 67.1, 78.7, 87.8], "energy_meV_per_formula_unit": [0.0, 4.0, 10.6, 17.1, 19.4, 16.5, 11.0, 7.8, 14.3, 23.8, 28.9, 20.5, 13.5], "largest_force_left_eV_per_A": 0.06}}, "top": {"r²SCAN+rVV10": {"a_b_c_A": [5.289, 5.111, 5.113], "angles_deg": [91.5, 91.8, 91.4], "volume_per_cation_site_A3": 34.52, "by_element": {"Mg": {"coordination": 4.5, "bond_A": 2.067, "bader_charge_e": 1.77}, "Zr": {"coordination": 6.2, "bond_A": 2.136, "bader_charge_e": 2.69}, "O": {"coordination": 3.1, "bond_A": 2.137, "bader_charge_e": -1.35}}, "mean_anion_shifts_from_fluorite_A": {"tetragonal_along_a": 0.324, "polar_along_c": -0.125, "antipolar_along_c": 0.118}, "mean_stress_in_the_plane_GPa": 3.9}, "gap_eV": {"r²SCAN+rVV10": 4.25, "HSE06": 5.38}}}, "across the cation planes": {"motion": "The threefold oxygens go on through a plane of cations, by the Pbcm structure. That moves charge the opposite way to the other two routes.", "barrier_meV_per_formula_unit": {"r²SCAN+rVV10": 140.0, "r²SCAN": 149.7, "PBEsol": 140.6, "LDA": 142.6, "HSE06": 166.8}, "polarisation_uC_per_cm2": {"r²SCAN+rVV10": 69.9, "r²SCAN": 71.7, "PBEsol": 69.5, "LDA": 69.2}, "steepest_slope_as_a_field_there_and_back_MV_per_cm": {"r²SCAN+rVV10": [15.1, 13.9], "r²SCAN": [15.5, 14.6], "PBEsol": [15.3, 14.4], "LDA": [16.7, 15.1]}, "reversed_state's_energy_meV_per_formula_unit": {"r²SCAN+rVV10": -1.4, "r²SCAN": -2.2, "PBEsol": -1.6, "LDA": -0.8}, "r²SCAN+rVV10": {"polarisation_normal_to_the_film_uC_per_cm2": 39.8, "anions'_mean_travel_against_the_cations_A": 0.768, "effective_charge_of_an_anion_over_that_travel_e": -2.0, "images": {"charge_switched_uC_per_cm2": [0.0, 8.8, 19.9, 33.4, 49.7, 67.7, 87.1, 104.6, 119.2, 130.9, 139.7], "energy_meV_per_formula_unit": [0.0, 8.4, 37.1, 80.7, 121.9, 139.4, 121.3, 79.8, 36.4, 7.2, -1.4], "largest_force_left_eV_per_A": 0.05}}, "top": {"r²SCAN+rVV10": {"a_b_c_A": [5.335, 5.053, 5.076], "angles_deg": [92.6, 91.7, 91.5], "volume_per_cation_site_A3": 34.15, "by_element": {"Mg": {"coordination": 5.0, "bond_A": 2.068, "bader_charge_e": 1.76}, "Zr": {"coordination": 6.0, "bond_A": 2.136, "bader_charge_e": 2.67}, "O": {"coordination": 3.1, "bond_A": 2.124, "bader_charge_e": -1.34}}, "mean_anion_shifts_from_fluorite_A": {"tetragonal_along_a": 0.339, "polar_along_c": 0.612, "antipolar_along_c": 0.613}, "mean_stress_in_the_plane_GPa": 7.3}, "gap_eV": {"r²SCAN+rVV10": 3.88, "HSE06": 4.93}}}}, "easiest_uniform_route": {"r²SCAN+rVV10": "by the tetragonal structure", "r²SCAN": "by the tetragonal structure", "PBEsol": "by the tetragonal structure", "HSE06": "by the tetragonal structure"}, "lowest_free_path_found": {"search": "PET-MAD relaxed 14 paths, towards 3 reversed states. The one that was kept, by its r²SCAN+rVV10 top, began as the route by the tetragonal structure, taken as a moving front. It has 2 high summits in PET-MAD, of which r²SCAN+rVV10 refined 1.", "barrier_meV_per_formula_unit": {"r²SCAN+rVV10": 13.9, "r²SCAN": 14.2, "PBEsol": 13.4, "LDA": 9.3, "HSE06": 14.1}, "r²SCAN+rVV10": {"barrier_eV_per_cell": 0.44, "barrier_over_the_lowest_uniform_one": 0.71, "rows_of_oxygen_at_the_top": {"under a fifth of the way": 0, "on their way": 8, "over four fifths of the way": 0}}, "top": {"r²SCAN+rVV10": {"a_b_c_A": [5.263, 5.116, 5.108], "angles_deg": [91.5, 92.1, 91.7], "volume_per_cation_site_A3": 34.33, "by_element": {"Mg": {"coordination": 4.8, "bond_A": 2.062, "bader_charge_e": 1.77}, "Zr": {"coordination": 6.3, "bond_A": 2.141, "bader_charge_e": 2.69}, "O": {"coordination": 3.2, "bond_A": 2.14, "bader_charge_e": -1.35}}, "mean_anion_shifts_from_fluorite_A": {"tetragonal_along_a": 0.311, "polar_along_c": 0.127, "antipolar_along_c": 0.088}, "mean_stress_in_the_plane_GPa": 3.6}, "gap_eV": {"r²SCAN+rVV10": 4.39, "HSE06": 5.53}}}, "changes": {"from": "ZrO2 with Mg on 3.12% of the cation sites and compensating vacancies on 1.56% of the O sites, as a (111) film at 0% biaxial strain", "the barrier to uniform reversal by the tetragonal structure, in meV per formula unit": {"r²SCAN+rVV10": -11.5, "r²SCAN": -11.3, "PBEsol": -10.5, "HSE06": -10.8, "methods_agree_on_the_sign": "yes"}, "the barrier to uniform reversal with the layers changing roles, in meV per formula unit": {"r²SCAN+rVV10": -13.7, "r²SCAN": -14.1, "PBEsol": -13.3, "HSE06": -13.6, "methods_agree_on_the_sign": "yes"}, "the barrier to uniform reversal across the cation planes, in meV per formula unit": {"r²SCAN+rVV10": 12.3, "r²SCAN": 11.5, "PBEsol": 9.1, "LDA": 12.1, "methods_agree_on_the_sign": "yes"}, "the barrier on the lowest free path found, in meV per formula unit": {"r²SCAN+rVV10": -14.7, "r²SCAN": -15.1, "PBEsol": -14.6, "LDA": -13.6, "HSE06": -15.2, "methods_agree_on_the_sign": "yes", "note": "The two paths differ in kind, as only one has its rows in step at its top."}, "the polarisation that reverses by the tetragonal structure, in μC/cm²": {"r²SCAN+rVV10": -6.0, "r²SCAN": -6.5, "PBEsol": -5.8, "LDA": -5.5, "methods_agree_on_the_sign": "yes"}, "the polarisation that reverses across the cation planes, in μC/cm²": {"r²SCAN+rVV10": 4.3, "r²SCAN": 4.7, "PBEsol": 4.0, "LDA": 3.7, "methods_agree_on_the_sign": "yes"}}, "r²SCAN+rVV10_structure_at_the_top_by_the_tetragonal_structure": {"cell_A": [[10.539, -0.088, -0.168], [-0.194, 10.231, -0.168], [-0.194, -0.088, 10.223]], "fractional_positions": {"Mg": "0.0236 0.0225 0.0271", "Zr": "0.0091 0.0107 0.5067; 0.9934 0.2453 0.2554; 0.9952 0.2486 0.7682; 0.0048 0.5066 0.0151; 0.0080 0.5043 0.5027; 0.9963 0.7552 0.2575; 0.0046 0.7386 0.7506; 0.2420 0.9996 0.2545; 0.2318 0.9979 0.7602; 0.2569 0.2381 0.0029; 0.2570 0.2443 0.5052; 0.2424 0.5006 0.2564; 0.2365 0.4949 0.7595; 0.2541 0.7442 0.0038; 0.2565 0.7480 0.5053; 0.5070 0.0053 0.0096; 0.5068 0.0101 0.5074; 0.4933 0.2510 0.2638; 0.4942 0.2516 0.7588; 0.5017 0.5010 0.0113; 0.5070 0.5094 0.5104; 0.4933 0.7481 0.2627; 0.4935 0.7489 0.7584; 0.7465 0.9986 0.2529; 0.7391 0.0071 0.7530; 0.7561 0.2402 0.0054; 0.7596 0.2438 0.5036; 0.7435 0.4946 0.2605; 0.7437 0.5010 0.7614; 0.7415 0.7405 0.0179; 0.7587 0.7457 0.5089", "O": "0.1532 0.1412 0.1427; 0.1051 0.1357 0.3864; 0.1497 0.1316 0.6355; 0.1066 0.1276 0.8848; 0.0838 0.3933 0.1564; 0.1638 0.3917 0.4064; 0.0803 0.3886 0.6529; 0.1567 0.3775 0.9009; 0.1488 0.6347 0.1340; 0.1040 0.6349 0.3837; 0.1476 0.6352 0.6373; 0.1013 0.6192 0.8823; 0.0887 0.8919 0.1577; 0.1646 0.8918 0.4061; 0.0838 0.8872 0.6482; 0.1423 0.8704 0.8946; 0.4010 0.1179 0.1345; 0.3565 0.1190 0.3848; 0.3989 0.1205 0.6326; 0.3548 0.1084 0.8863; 0.3366 0.3636 0.1529; 0.4103 0.3634 0.4058; 0.3344 0.3604 0.6572; 0.4081 0.3561 0.9049; 0.3967 0.6175 0.1369; 0.3552 0.6196 0.3861; 0.3971 0.6185 0.6347; 0.3499 0.6126 0.8874; 0.3394 0.8635 0.1503; 0.4116 0.8630 0.4033; 0.3344 0.8614 0.6578; 0.4131 0.8566 0.9058; 0.6504 0.1267 0.1334; 0.6059 0.1310 0.3828; 0.6469 0.1387 0.6335; 0.6019 0.1302 0.8837; 0.5858 0.3831 0.1527; 0.6591 0.3851 0.4035; 0.5825 0.3971 0.6588; 0.6600 0.3871 0.9042; 0.6443 0.6245 0.1407; 0.6046 0.6338 0.3885; 0.6510 0.6365 0.6388; 0.5981 0.6301 0.8886; 0.5909 0.8792 0.1497; 0.6660 0.8887 0.4058; 0.5836 0.8928 0.6557; 0.6783 0.8909 0.9065; 0.8968 0.1195 0.1330; 0.8577 0.1158 0.3838; 0.8979 0.1176 0.6331; 0.8538 0.1229 0.8795; 0.8375 0.3625 0.1516; 0.9083 0.3615 0.4005; 0.8298 0.3601 0.6557; 0.9044 0.3761 0.8978; 0.8944 0.6180 0.1353; 0.8531 0.6165 0.3876; 0.8995 0.6114 0.6331; 0.8556 0.6542 0.8817; 0.8415 0.8615 0.1477; 0.9123 0.8611 0.4057; 0.8402 0.8564 0.6745"}}, "run_times": ["tighter r²SCAN+rVV10 relaxations of the phases in our DFT code, 6 runs (95 atoms): 39 to 158 s each on 8 vCPUs (AMD EPYC, Intel Xeon).", "one route's r²SCAN+rVV10 relaxations and elastic bands in our DFT code, with starts and steps from PET-MAD, 4 runs (95 atoms): 505 to 1,630 s each on 8 vCPUs (Intel Xeon).", "a search for paths with PET-MAD, and its r²SCAN+rVV10 saddles in our DFT code, 2 runs (95 atoms): 1,546 to 1,623 s each on 16 vCPUs (Intel Xeon).", "r²SCAN+rVV10 single points in our DFT code, with a search for lower electronic states and Bader charges (95 atoms): 1,992 s on 8 vCPUs (Intel Xeon).", "the phases, bands and saddle relaxed again in r²SCAN, in our DFT code, with steps from PET-MAD (95 atoms): 3,474 s on 8 vCPUs (Intel Xeon).", "tighter r²SCAN relaxations of the phases in our DFT code (95 atoms): 265 s on 8 vCPUs (Intel Xeon).", "r²SCAN single points in our DFT code, with a search for lower electronic states (95 atoms): 1,596 s on 8 vCPUs (Intel Xeon).", "the phases, bands and saddle relaxed again in PBEsol, in our DFT code, with steps from PET-MAD (95 atoms): 2,459 s on 8 vCPUs (Intel Xeon).", "tighter PBEsol relaxations of the phases in our DFT code (95 atoms): 229 s on 8 vCPUs (Intel Xeon).", "PBEsol single points in our DFT code, with a search for lower electronic states (95 atoms): 178 s on 8 vCPUs (Intel Xeon).", "the phases, bands and saddle relaxed again in LDA, in our DFT code, with steps from PET-MAD (95 atoms): 1,775 s on 8 vCPUs (Intel Xeon).", "tighter LDA relaxations of the phases in our DFT code (95 atoms): 728 s on 8 vCPUs (Intel Xeon).", "LDA single points in our DFT code, with a search for lower electronic states (95 atoms): 154 s on 8 vCPUs (Intel Xeon).", "HSE06 single points in our DFT code, with a search for lower electronic states (95 atoms): 4,777 s on 16 vCPUs (Intel Xeon).", "r²SCAN+rVV10 single points in our DFT code, with a search for lower electronic states and Berry phases (95 atoms): 1,865 s on 8 vCPUs (Intel Xeon).", "r²SCAN single points in our DFT code, with a search for lower electronic states and Berry phases (95 atoms): 1,785 s on 8 vCPUs (Intel Xeon).", "PBEsol single points in our DFT code, with a search for lower electronic states and Berry phases (95 atoms): 501 s on 8 vCPUs (Intel Xeon).", "LDA single points in our DFT code, with a search for lower electronic states and Berry phases (95 atoms): 582 s on 8 vCPUs (Intel Xeon)."]}